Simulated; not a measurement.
{"formula": "Ba2BN2F", "space_group": "Pnma", "property": "Seebeck coefficient against doping and temperature", "of": {"carriers": "holes"}, "method": {"name": "Boltzmann equation at a constant relaxation time, on HSE06's bands with spin–orbit coupling, as our own script fitted them to its levels and r²SCAN's", "program": "The DFT code and BoltzTraP2 26.3.1", "known_error": "In our only tests with gaps over 1 eV in r²SCAN, on three oxides and TiCoSb, whose gaps reach 2.2 eV, it fell short of all 14 measured coefficients, typically by a third. Our checks add no k-points between the lines that a note describes, so a value can occasionally be off by several times what they show, above all where many bands cross near an edge, as in a supercell."}, "notes": ["Each mass is that of one parabolic band with as many holes and the same conductivity or Seebeck coefficient.", "The values without an axis are for grains of all orientations side by side.", "While one sign of carrier conducts, the coefficient depends on how the relaxation time changes with energy, and not on its length. The second set of values has scattering in proportion to the density of states, which in doped crystals missed measurements by more, nearly always falling short, and sometimes had the wrong sign.", "Doping only moves the Fermi level in the static crystal's bands, which is crude at 10²¹ per cm³. Phonon drag and polarons are left out, and whether the crystal can be so doped or so heated isn't calculated.", "The remaining notes are on the crystal's structure and ground state.", "The gap in r²SCAN is typically 20 to 30% too narrow, by our tests."], "caution": "Some of these results are doubtful; see the notes after them.", "structure": {"cell": {"a": 10.607, "b": 4.192, "c": 10.536}, "sites": [["Ba", "4c", 0.0287, 0.25, 0.1654], ["Ba", "4c", 0.1777, 0.25, 0.5144], ["B", "4c", 0.2226, 0.25, 0.8299], ["N", "4c", 0.1422, 0.25, 0.9293], ["N", "4c", 0.3111, 0.25, 0.7397], ["F", "4c", 0.4495, 0.25, 0.0949]], "relaxed_in": "r²SCAN", "starting_structure": "a guess, made by putting other elements into another crystal's structure, and relaxing or resizing it with learned potentials"}, "values": {"net_doping_per_cm3": [1e+18, 1e+19, 1e+20, 1e+21], "seebeck_coefficient_microvolt_per_K": {"300 K": [599, 402, 214, 86], "600 K": [714, 516, 322, 152], "900 K": [778, 580, 383, 196]}, "seebeck_coefficient_with_scattering_by_density_of_states_microvolt_per_K": {"300 K": [534, 337, 151, 7], "600 K": [632, 434, 238, 63], "900 K": [696, 498, 300, 114]}, "seebeck_coefficient_by_axis_microvolt_per_K": {"a": {"300 K": [604, 407, 219, 93], "600 K": [724, 526, 332, 161], "900 K": [787, 588, 391, 204]}, "b": {"300 K": [596, 399, 210, 72], "600 K": [702, 504, 309, 137], "900 K": [766, 567, 370, 185]}, "c": {"300 K": [559, 362, 180, 170], "600 K": [734, 537, 346, 188], "900 K": [797, 599, 402, 213]}}, "conductivity_over_relaxation_time_1e18_per_ohm_m_s": {"300 K": [0.017, 0.17, 1.6, 12], "600 K": [0.012, 0.12, 1.2, 9.4], "900 K": [0.0085, 0.085, 0.83, 7.2]}, "conductivity_over_relaxation_time_by_axis_1e18_per_ohm_m_s": {"a": {"300 K": [0.025, 0.25, 2.4, 19], "600 K": [0.019, 0.19, 1.8, 15], "900 K": [0.014, 0.14, 1.4, 12]}, "b": {"300 K": [0.025, 0.25, 2.4, 16], "600 K": [0.016, 0.16, 1.6, 12], "900 K": [0.011, 0.11, 1.1, 8.9]}, "c": {"300 K": [0.0017, 0.017, 0.14, 0.96], "600 K": [0.0011, 0.011, 0.11, 0.98], "900 K": [0.00087, 0.0087, 0.086, 0.79]}}, "fermi_level_below_the_valence_band_top_eV": {"300 K": [-0.11, -0.05, 0.01, 0.12], "600 K": [-0.3, -0.18, -0.06, 0.08], "900 K": [-0.52, -0.34, -0.16, 0.03]}, "conductivity_mass_in_electron_masses": {"300 K": [1.6, 1.7, 1.7, 2.3], "600 K": [2.3, 2.3, 2.4, 3.0], "900 K": [3.3, 3.3, 3.4, 3.9]}, "seebeck_mass_in_electron_masses": {"300 K": [2.3, 2.3, 2.3, 3.0], "600 K": [2.8, 2.8, 2.8, 3.1], "900 K": [3.0, 3.0, 3.0, 3.1]}, "highest_power_factor_over_relaxation_time_1e10_W_per_m_K2_s": {"300 K": 8.9, "600 K": 22, "900 K": 28}, "doping_at_that_power_factor_per_cm3": {"300 K": 1e+21, "600 K": 1e+21, "900 K": 1e+21}, "seebeck_coefficient_at_that_power_factor_microvolt_per_K": {"300 K": 86, "600 K": 154, "900 K": 196}, "with_a_coefficient_of_at_least_100_microvolt_per_K": {"highest_power_factor_over_relaxation_time_1e10_W_per_m_K2_s": {"300 K": 8.7}, "doping_at_that_power_factor_per_cm3": {"300 K": 3e+20}, "seebeck_coefficient_at_that_power_factor_microvolt_per_K": {"300 K": 131}}, "gap_of_these_bands_eV": 3.69}, "ground_state": {"method": "r²SCAN", "program": "dft", "energy_above_hull_meV_per_atom": 0, "magnetic_order": "none"}, "notes_on_the_results": {"notes": ["The bands are r²SCAN's, corrected by a fit to HSE06's own levels at 36 k-points. Near the edges the fit misses a point that is left out of it by about 2 meV, on average.", "The bands have a gap of 3.69 eV, against a gap of 2.98 eV in r²SCAN with spin–orbit coupling.", "Within 0.3 eV of their top, the valence bands have maxima at Γ (one valley), at the zone-boundary point k = (0, 0, 0.5) (one valley, 0.04 eV lower), at the zone-boundary point k = (0, 0.5, 0) (one valley, shared by 2 bands, 0.15 eV lower), at a point near k = (0.5, 0.21, 0) (2 valleys, 0.17 eV lower) and further off at other points. Here k is in the reciprocal axes of the conventional cell. Valleys with a barrier of under 15 meV between them count as one. Where two bands cross, the interpolation can make the crossing look like a valley.", "The sums count the calculated bands' states within 1.2 eV of the band edges, with BoltzTraP2's limit on the Fermi function's argument (fd._FD_XMAX) set to 60. For the second set, our script finds the mean squared velocity at each energy in bins of 0.005 meV, on up to eight randomly shifted k-meshes.", "BoltzTraP2 interpolated the bands from 495 k-points that symmetry leaves distinct, and misses further points near the edges by about 1 meV. The crystal's lattice planes lie up to 10.6 Å apart, so each k-point near a band edge was put on a line of 16 across the zone, at right angles to those planes. As a check, the sums were repeated with lines of half as many, and with a Fourier series that is smoother from one line to the next, each time with other random shifts. That changes the given tables of Seebeck coefficients and conductivities by 3% or less, with a coefficient's size taken as at least 86 μV/K and at most 500.", "The highest power factor is sought among the dopings of 10¹⁷ to 10²¹ per cm³ that give the coefficient the carriers' own sign, and leave the Fermi level within 0.5 eV of the gap. At 300 and 900 K it is still rising at one of those limits. At 300 K its coefficient is under 100 μV/K in size, so the carriers' own conduction of heat would leave a poor thermoelectric."]}, "run_times": {"this_property": ["r²SCAN+SOC single point with band energies, 5 runs (24 atoms, 24 k-points): from 7 s (bands at 4 k-points) to 92 s (bands at 90 k-points) on 16 vCPUs, summing to 3.6 min.", "Gaussian-process model of a hybrid's correction to the bands, 3 runs: 1 to 2 s each on 4 vCPUs (AMD EPYC), summing to 5 s.", "HSE06+SOC single point with band energies, 2 runs (24 atoms, 8 k-points, light settings): 2.0 min (bands at 18 k-points) and 2.0 min (bands at 12 k-points) on 32 vCPUs (Intel Xeon).", "r²SCAN+SOC single point with band energies, 5 runs (24 atoms, 24 k-points): from 74 s (bands at 75 k-points) to 2.8 min (bands at 74 k-points) on 16 vCPUs (Intel Xeon), summing to 11 min.", "BoltzTraP2, band interpolation and Boltzmann transport, 3 runs (24 atoms, 14 bands): from 14 s (495 irreducible k-points) to 17 s (268 irreducible k-points) on 4 vCPUs (AMD EPYC), summing to 45 s.", "BoltzTraP2, band interpolation and search for valleys (24 atoms, 14 bands, 127 irreducible k-points): 3 s on 4 vCPUs (AMD EPYC).", "Together these used 6.2 vCPU-hours."]}}